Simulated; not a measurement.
{"formula": "CuAl2S4", "space_group": "I-42m", "property": "Bader charges", "method": {"name": "r²SCAN, with Bader's analysis of the density", "program": "our DFT code", "known_error": "In our tests on over 100 crystals, our DFT code's and VASP's mean charges of an element differed by 0.01 e in the median, and by about 0.3 e at most, in perchlorates, where our DFT code's match a calculation with all the electrons."}, "notes": ["A Bader charge is not an oxidation state: in a salt it's usually smaller, and in an alloy it also counts how the atoms share the space.", "Our own script averages the atoms' charges, and gives any maximum of the density on a bond between two like atoms of a non-metal or metalloid to those atoms.", "Electrons between the atoms, as in an electride, count as an atom's unless the density has a maximum there.", "The remaining notes are on the crystal's structure and ground state.", "r²SCAN can give a metal moments that are too large, or that the real one lacks, and can choose the wrong order."], "caution": "The crystal's structure or ground state is in some doubt; see the notes after the results.", "structure": {"cell": {"a": 5.079, "c": 11}, "sites": [["Cu", "2a", 0, 0, 0], ["Al", "4d", 0, 0.5, 0.25], ["S", "8i", 0.2448, 0.2448, 0.3749]], "relaxed_in": "r²SCAN", "starting_structure": "a calculated one from the Alexandria database"}, "values": {"mean_charges_e": {"Cu": 0.68, "Al": 2.34, "S": -1.34}, "mean_basin_volumes_Å3": {"Cu": 13.4, "Al": 5.2, "S": 29.5}}, "ground_state": {"method": "r²SCAN", "program": "our DFT code", "energy_above_hull_meV_per_atom": 75, "magnetic_order": "ferromagnetic", "kind_of_order_is_decided_in_this_method": false}, "notes_on_the_results": {"notes": ["The remaining notes are on the crystal's structure and ground state.", "Another structure of this formula, one from OQMD in space group Fd-3m, lies 28 meV per atom below the crystal.", "The magnetic order is undecided, since the lowest states are too close to rank with confidence."]}, "run_times": {"this_property": ["Our DFT code, r²SCAN single point with Bader charges (7 atoms, 600 k-points, spin-polarised): 46 s on 4 vCPUs (AMD EPYC)."]}}